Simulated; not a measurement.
{"material": "W(110) on MoSi₂(101) (molybdenum disilicide structure)", "family": "metal films on silicides and a germanide", "design": {"metal": "W(110)", "substrate": "MoSi2(101)"}, "interface": "W(110) on MoSi₂(101) (molybdenum disilicide structure)", "metal_structure": "bcc", "model": "A clean film on a clean face, at 0 K. It is strained to a common cell with at least six of its atoms to a layer, and never to a smaller one or a multiple of that, even where the two lattices match, so it usually meets the face at many different sites. The work of adhesion is the work to part them, or twice the metal's surface energy if that is less. The contact angle follows from it by the Young–Dupré equation.", "method": "r²SCAN+rVV10 with PAW at 450 eV, in the DFT code. The learned potential PET-MAD searched for the face's reconstruction and the film's placing, and DFT relaxed the lowest that it found, with the ceramic's lower half held and the film's outer layers rigid. There is no dipole correction. Each material's crystal and surface energy, and an insulator's band edges, were calculated once beforehand, and aren't among this design's timed runs.", "check_against_measurements": {"summary": "No measurement of wetting was found for these crystals, so the values are unchecked. On insulating oxides and halides, the same method's changes were 0.73 J/m² off, against 0.84 for predicting none.", "properties": {}}, "work_of_adhesion_J_per_m2": 4.6, "work_to_part_J_per_m2": 4.6, "work_to_part_before_sides_relax_J_per_m2": 5.21, "work_to_part_by_PET_MAD_J_per_m2": 3.97, "given_back_as_sides_relax_J_per_m2": {"film": 0.26, "ceramic": 0.35}, "contact_angle_degrees": 80, "metal_surface_energy_J_per_m2": 3.91, "ceramic_surface_energy_mean_of_both_faces_J_per_m2": 2.61, "first_layer_above_highest_ceramic_atom_angstrom": 1.88, "first_layer_to_nearest_ceramic_atom": {"W–Si": {"least_angstrom": 2.33, "mean_angstrom": 2.54, "film_atoms": 11, "film_atoms_near_the_least": 8, "near_means_within_angstrom": 0.35}, "W–Mo": {"least_angstrom": 2.78, "mean_angstrom": 3.14, "film_atoms": 11, "film_atoms_near_the_least": 7, "near_means_within_angstrom": 0.35}}, "in_the_top_angstrom_of_a_cell_of_the_bare_face": "1 Si and 1 Mo", "area_angstrom2": 80.9, "film_principal_strains": [0.0317, 0.0094], "angle_as_laid_between_film_shortest_in_plane_bond_and_face_shortest_repeat_degrees": 33.4, "k_mesh": [6, 2, 1], "crystals": ["MoSi₂ is indexed in I4/mmm, with a = 3.197 Å, c = 7.811 Å, as DFT relaxed it. It started from the Crystallography Open Database's entry 1010282, which PET-MAD relaxed first."], "structure_relaxed_by_PET_MAD": {"cell_angstrom": [[-3.38, 2.989, 0.0], [-13.554, -11.958, 0.0], [0.0, 0.0, 27.208]], "elements": ["Si", "Si", "Si", "Si", "Si", "Si", "Mo", "Mo", "Mo", "Mo", "Mo", "Mo", "Si", "Si", "Si", "Si", "Si", "Si", "Si", "Si", "Si", "Si", "Si", "Si", "Mo", "Mo", "Mo", "Mo", "Mo", "Mo", "Si", "Si", "Si", "Si", "Si", "Si", "Si", "Si", "Si", "Si", "Si", "Si", "Mo", "Mo", "Mo", "Mo", "Mo", "Mo", "Si", "Si", "Si", "Si", "Si", "Si", "W", "W", "W", "W", "W", "W", "W", "W", "W", "W", "W", "W", "W", "W", "W", "W", "W", "W", "W", "W", "W", "W", "W", "W", "W", "W", "W", "W", "W", "W", "W", "W", "W", "W", "W", "W", "W", "W", "W", "W", "W", "W", "W", "W"], "positions_angstrom": [[-12.334, -10.71, 5.5], [-10.069, -4.731, 5.5], [-11.201, -7.721, 5.5], [-5.556, -4.731, 5.5], [-3.292, 1.248, 5.5], [-4.424, -1.742, 5.5], [-13.496, -6.853, 6.389], [-7.851, -3.863, 6.389], [-8.983, -6.853, 6.389], [-6.719, -0.874, 6.389], [-14.628, -9.842, 6.389], [-2.206, -0.874, 6.389], [-12.416, -8.97, 7.295], [-10.152, -2.992, 7.295], [-11.284, -5.981, 7.295], [-5.639, -2.992, 7.295], [-16.929, -8.97, 7.295], [-4.507, -0.002, 7.295], [-14.665, -8.119, 8.276], [-9.02, -5.129, 8.276], [-10.152, -8.119, 8.276], [-7.888, -2.14, 8.276], [-2.243, 0.85, 8.276], [-3.375, -2.14, 8.276], [-12.406, -7.266, 9.281], [-6.761, -4.276, 9.281], [-11.273, -4.276, 9.281], [-5.628, -1.287, 9.281], [-13.538, -10.255, 9.281], [-4.496, 1.703, 9.281], [-11.281, -9.35, 10.258], [-9.035, -3.439, 10.238], [-10.173, -6.392, 10.31], [-4.49, -3.41, 10.307], [-15.812, -9.42, 10.284], [-3.378, -0.434, 10.35], [-13.525, -8.497, 11.152], [-7.908, -5.62, 11.236], [-12.382, -5.536, 11.234], [-6.73, -2.605, 11.128], [-1.072, 0.436, 11.265], [-5.587, 0.36, 11.346], [-12.403, -10.622, 12.097], [-10.116, -4.689, 12.322], [-11.309, -7.647, 12.244], [-5.698, -4.753, 12.116], [-3.331, 1.282, 12.309], [-4.522, -1.804, 12.42], [-13.646, -6.756, 13.108], [-7.783, -3.831, 13.009], [-9.09, -6.954, 13.195], [-7.006, -1.294, 13.133], [-14.499, -9.566, 13.06], [-2.194, -0.834, 13.087], [-11.364, -2.575, 14.986], [-10.824, -5.419, 14.947], [-13.558, -5.134, 15.142], [-12.874, -7.913, 15.141], [-15.674, -7.614, 14.908], [-15.134, -10.372, 15.211], [-17.808, -10.009, 15.198], [-17.211, -12.637, 15.103], [-19.914, -12.271, 15.158], [-19.357, -15.066, 14.921], [-8.606, -2.775, 15.066], [-6.927, -4.38, 17.219], [-9.688, -4.126, 17.214], [-12.43, -3.843, 17.237], [-11.829, -6.592, 17.261], [-14.596, -6.359, 17.278], [-13.983, -9.059, 17.286], [-16.734, -8.761, 17.307], [-16.15, -11.493, 17.345], [-18.918, -11.188, 17.322], [-18.325, -13.914, 17.278], [-21.072, -13.615, 17.24], [-11.369, -2.642, 19.473], [-10.757, -5.36, 19.473], [-13.526, -5.088, 19.473], [-12.914, -7.806, 19.473], [-15.683, -7.534, 19.473], [-15.071, -10.252, 19.473], [-17.84, -9.98, 19.473], [-17.228, -12.698, 19.473], [-19.997, -12.426, 19.473], [-19.386, -15.144, 19.473], [-8.6, -2.914, 19.473], [-6.91, -4.409, 21.708], [-9.678, -4.137, 21.708], [-12.447, -3.865, 21.708], [-11.836, -6.583, 21.708], [-14.604, -6.311, 21.708], [-13.993, -9.029, 21.708], [-16.761, -8.757, 21.708], [-16.15, -11.475, 21.708], [-18.918, -11.203, 21.708], [-18.307, -13.921, 21.708], [-21.076, -13.649, 21.708]]}, "structure_relaxed_by_DFT": {"cell_angstrom": [[-3.38, 2.989, 0.0], [-13.554, -11.958, 0.0], [0.0, 0.0, 27.208]], "elements": ["Si", "Si", "Si", "Si", "Si", "Si", "Mo", "Mo", "Mo", "Mo", "Mo", "Mo", "Si", "Si", "Si", "Si", "Si", "Si", "Si", "Si", "Si", "Si", "Si", "Si", "Mo", "Mo", "Mo", "Mo", "Mo", "Mo", "Si", "Si", "Si", "Si", "Si", "Si", "Si", "Si", "Si", "Si", "Si", "Si", "Mo", "Mo", "Mo", "Mo", "Mo", "Mo", "Si", "Si", "Si", "Si", "Si", "Si", "W", "W", "W", "W", "W", "W", "W", "W", "W", "W", "W", "W", "W", "W", "W", "W", "W", "W", "W", "W", "W", "W", "W", "W", "W", "W", "W", "W", "W", "W", "W", "W", "W", "W", "W", "W", "W", "W", "W", "W", "W", "W", "W", "W"], "positions_angstrom": [[-12.334, -10.71, 5.5], [-10.069, -4.731, 5.5], [-11.201, -7.721, 5.5], [-5.556, -4.731, 5.5], [-3.292, 1.248, 5.5], [-4.424, -1.742, 5.5], [-13.496, -6.853, 6.389], [-7.851, -3.863, 6.389], [-8.983, -6.853, 6.389], [-6.719, -0.874, 6.389], [-14.628, -9.842, 6.389], [-2.206, -0.874, 6.389], [-12.416, -8.97, 7.295], [-10.152, -2.992, 7.295], [-11.284, -5.981, 7.295], [-5.639, -2.992, 7.295], [-16.929, -8.97, 7.295], [-4.507, -0.002, 7.295], [-14.665, -8.119, 8.276], [-9.02, -5.129, 8.276], [-10.152, -8.119, 8.276], [-7.888, -2.14, 8.276], [-2.243, 0.85, 8.276], [-3.375, -2.14, 8.276], [-12.406, -7.266, 9.281], [-6.761, -4.276, 9.281], [-11.273, -4.276, 9.281], [-5.628, -1.287, 9.281], [-13.538, -10.255, 9.281], [-4.496, 1.703, 9.281], [-11.29, -9.363, 10.238], [-9.037, -3.437, 10.224], [-10.185, -6.402, 10.295], [-4.499, -3.406, 10.287], [-15.806, -9.42, 10.272], [-3.385, -0.426, 10.322], [-13.553, -8.506, 11.126], [-7.928, -5.595, 11.219], [-12.414, -5.54, 11.229], [-6.76, -2.594, 11.126], [-1.085, 0.456, 11.262], [-5.61, 0.382, 11.327], [-12.425, -10.631, 12.074], [-10.14, -4.647, 12.328], [-11.341, -7.642, 12.255], [-5.717, -4.74, 12.102], [-3.364, 1.287, 12.312], [-4.565, -1.782, 12.425], [-13.691, -6.762, 13.08], [-7.795, -3.819, 12.99], [-9.117, -6.923, 13.158], [-7.03, -1.239, 13.092], [-14.427, -9.496, 13.105], [-2.209, -0.807, 13.062], [-11.386, -2.584, 14.975], [-10.84, -5.416, 14.91], [-13.566, -5.107, 15.108], [-12.87, -7.856, 15.1], [-15.674, -7.554, 14.881], [-15.177, -10.346, 15.168], [-17.833, -9.989, 15.157], [-17.236, -12.61, 15.054], [-19.922, -12.275, 15.122], [-19.369, -15.068, 14.872], [-8.61, -2.764, 15.021], [-6.929, -4.371, 17.18], [-9.695, -4.115, 17.18], [-12.437, -3.831, 17.194], [-11.839, -6.582, 17.234], [-14.608, -6.334, 17.25], [-14.0, -9.042, 17.239], [-16.753, -8.74, 17.268], [-16.166, -11.473, 17.297], [-18.935, -11.18, 17.278], [-18.335, -13.906, 17.23], [-21.086, -13.61, 17.2], [-11.377, -2.63, 19.431], [-10.765, -5.348, 19.431], [-13.534, -5.076, 19.431], [-12.922, -7.794, 19.431], [-15.691, -7.522, 19.431], [-15.08, -10.239, 19.431], [-17.848, -9.968, 19.431], [-17.237, -12.685, 19.431], [-20.006, -12.414, 19.431], [-19.394, -15.131, 19.431], [-8.608, -2.902, 19.431], [-6.918, -4.396, 21.666], [-9.687, -4.125, 21.666], [-12.456, -3.853, 21.666], [-11.844, -6.57, 21.666], [-14.613, -6.299, 21.666], [-14.001, -9.016, 21.666], [-16.77, -8.745, 21.666], [-16.158, -11.462, 21.666], [-18.927, -11.191, 21.666], [-18.315, -13.908, 21.666], [-21.084, -13.637, 21.666]]}, "run_times": ["search of a film's placings with PET-MAD (98 atoms): 47 s on 16 vCPUs (Intel Xeon).", "r²SCAN+rVV10 relaxation of a slab, 5 runs (44 to 98 atoms): 41 to 269 s each on 16 vCPUs (AMD EPYC, Intel Xeon)."]}